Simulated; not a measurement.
{"material": "amorphous SiO₂/largely crystalline HfO₂ with an oxide layer of 50% Be and 50% Zr", "family": "dipole layers between amorphous silica and largely crystalline hafnia", "design": {"dopant": "Zr", "codopant": "Be", "share": 50}, "added_cations_1e14_per_cm2": {"Be": 3.63, "Zr": 3.63}, "method": "Learned potentials made this structure. NEP89 quenched the two films, and PET-MAD relaxed them, and then, with every mass set to 25 u, melted the middle of the stack at 5000 K, held it at 3200 K for 4.5 ps, cooled it to 1400 K in 9 ps and then to 100 K, and relaxed it. r²SCAN at 500 eV (PAW, Γ point, dipole correction) then relaxed it for up to 12 steps, towards 0.12 eV/Å. Atoms tagged 0 stayed where the potentials put them, and those tagged 2 moved as one body. The undoped stacks' and crystalline oxides' values were calculated beforehand in the DFT code, with the same PAW files. A threshold shift is the vacuum step of a blank, which is the same stack with a layer of HfO₂, less this stack's.", "check_against_measurements": "This method missed its check: for six elements, differences between mean shifts were 0.32 V off, where 0.25 was allowed and predicting no change gives 0.44. That supports a large change's direction, and not its size. The other quantities are unchecked. No measured shift was compared for Be. No measured shift was compared for Zr.", "limits": "There is no silicon channel, gate metal or fixed charge, and the layer was put at the interface by hand. The potentials have no explicit long-range electrostatics. PET-MAD's energies favour large dipoles more than r²SCAN's do, so it probably exaggerates differences between layers. The slab's free faces can set its gap. The melt's height is fixed by an assumed volume for each oxide, which the added thickness mostly repeats.", "note": "This is one small glass. Its step scatters from glass to glass by 0.6 to 1.2 V, depending on the layer, so only the mean of many is a prediction. A state's shares are as the DFT code divides it among the atoms, and another division would give other shares.", "zero_of_the_shifts": "The blank only adds HfO₂ to HfO₂, which should shift nothing, yet its vacuum step lies 0.26 ± 0.05 V from that of the stack with no layer, for an unknown cause. So the zero of these shifts is unsure by about that much, and those from the blank were mostly more negative than the measured ones.", "threshold_shift_of_all_cells_V": {"mean": 0.034, "standard_error": 0.067, "cells": 128, "mean_from_the_stack_with_no_layer": 0.299}, "r2SCAN": {"vacuum_step_hafnia_less_silica_eV": -0.86, "slab_gap_eV": 4.063, "highest_filled_state_shares": {"O": 0.95, "Si": 0.0, "Hf": 0.05, "Zr": 0.0, "Be": 0.0}, "lowest_empty_state_shares": {"O": 0.31, "Si": 0.04, "Hf": 0.02, "Zr": 0.63, "Be": 0.0}, "threshold_shift_V": -0.785, "largest_force_left_eV_per_angstrom": 1.206, "dopants": {"Be": {"effective_coordination_number": 3.41, "oxygen_bond_angstrom": 1.59, "share_of_its_oxygens_on_Si": 0.36, "share_of_its_oxygens_on_Hf": 0.71}, "Zr": {"effective_coordination_number": 5.1, "oxygen_bond_angstrom": 2.071, "share_of_its_oxygens_on_Si": 0.45, "share_of_its_oxygens_on_Hf": 0.6}}, "Si_O_Si_bridges": 41, "oxygens_on_one_Si": 14, "O_O_bonds": 0}, "structure_from_the_learned_potentials": {"cell_angstrom": [10.5, 10.5, 28.0], "elements": "O O O O O O Si Si Si O O O Si O Si Si Si Si O O O O O Si O O O Si O O Si O O O Si O O O Si O O Si O O O O O Si Si O Si O O O O O Si O O Si O Si O Si Si Si O O Si O O O O Hf Hf O Hf Hf O O Hf O O O Hf O O O O O O O Hf O Hf O O O O O Hf Hf O O O Hf Hf Hf O Hf O Hf O O O Hf O Hf O O O O O Hf O O O O O Hf O O Hf O Hf O O O Hf O O Hf Hf O O O Zr O O Be O O O Zr O Be Be Be O O O O Zr Zr", "tags": "11001100000011010001100001110101101101101100000100001011100001010101011112222112122221212122212121222122211211112112121221211112221211111111221211111111111111111111", "positions_angstrom": [[1.257, 6.253, 11.706], [0.04, 9.964, 15.822], [2.245, 6.961, 5.924], [9.739, 0.756, 5.137], [0.334, 1.452, 10.797], [7.066, 10.222, 10.114], [4.377, 3.445, 6.705], [8.325, 4.834, 6.485], [2.793, 5.748, 6.852], [3.972, 4.904, 6.073], [1.731, 2.239, 8.775], [9.006, 8.667, 5.465], [3.686, 0.612, 14.396], [4.255, 10.113, 13.208], [6.05, 4.673, 8.713], [7.771, 9.534, 11.402], [5.438, 9.182, 6.541], [8.047, 7.608, 6.262], [8.058, 1.578, 6.908], [2.718, 2.418, 11.284], [3.888, 7.979, 10.308], [2.16, 9.079, 7.674], [0.265, 2.458, 6.714], [9.608, 6.411, 8.496], [4.755, 3.789, 8.265], [6.841, 4.046, 9.98], [3.396, 7.107, 12.897], [0.311, 10.376, 11.093], [3.973, 8.956, 5.866], [9.566, 5.253, 12.599], [6.451, 1.424, 6.785], [9.298, 10.164, 11.639], [3.541, 5.509, 10.671], [10.213, 9.863, 7.344], [10.446, 5.347, 11.287], [0.642, 3.989, 10.647], [1.187, 9.284, 5.267], [5.623, 6.157, 9.224], [3.697, 3.094, 12.376], [9.506, 5.06, 7.598], [9.601, 6.017, 10.063], [2.772, 5.842, 12.054], [5.422, 9.258, 8.184], [1.712, 4.614, 7.324], [3.032, 2.526, 6.591], [6.487, 8.022, 6.135], [5.645, 2.652, 6.073], [4.109, 6.575, 9.563], [9.346, 2.083, 6.048], [3.34, 6.514, 8.164], [2.411, 8.58, 6.138], [6.914, 4.845, 7.332], [7.709, 7.965, 11.298], [8.411, 7.38, 7.871], [1.564, 9.949, 12.034], [0.573, 9.485, 9.784], [1.379, 2.59, 10.341], [0.404, 7.352, 8.267], [8.251, 6.157, 5.548], [1.647, 2.975, 7.346], [6.047, 0.08, 5.982], [3.407, 7.338, 14.56], [5.942, 1.275, 8.318], [6.648, 4.04, 11.613], [10.173, 9.781, 5.723], [5.712, 10.465, 9.247], [8.738, 3.546, 5.564], [4.458, 0.136, 10.279], [0.667, 8.96, 8.288], [5.162, 3.369, 11.852], [7.141, 7.715, 13.793], [3.808, 2.182, 13.797], [2.929, 6.018, 15.345], [1.937, 4.272, 21.331], [8.934, 4.266, 21.337], [0.185, 0.13, 21.039], [0.19, 6.855, 22.432], [7.188, 8.089, 18.27], [6.73, 6.345, 17.105], [7.188, 5.381, 21.052], [9.571, 0.227, 17.645], [7.188, 0.132, 21.046], [5.44, 5.711, 22.863], [0.17, 2.852, 20.848], [3.686, 1.602, 22.432], [8.398, 5.464, 15.192], [1.935, 0.462, 22.849], [2.158, 0.571, 14.988], [5.434, 2.9, 22.816], [3.344, 9.884, 17.649], [1.945, 8.155, 22.795], [3.704, 8.104, 20.844], [0.181, 1.603, 22.431], [8.892, 6.714, 18.338], [3.695, 6.857, 22.431], [3.63, 4.74, 17.397], [8.941, 8.152, 22.809], [7.28, 3.338, 16.993], [1.941, 5.715, 22.855], [1.929, 2.902, 22.798], [5.44, 9.517, 21.327], [0.115, 7.62, 18.78], [8.937, 0.457, 22.857], [3.69, 0.132, 21.037], [5.445, 8.153, 22.807], [7.134, 2.451, 18.839], [8.394, 5.016, 17.24], [5.44, 4.266, 21.34], [5.71, 9.208, 18.995], [3.933, 3.128, 18.69], [1.95, 3.639, 19.144], [6.322, 9.507, 14.551], [5.432, 0.457, 22.855], [9.137, 1.702, 16.276], [1.458, 6.204, 18.944], [7.184, 1.603, 22.439], [0.992, 7.418, 16.857], [8.936, 9.516, 21.33], [5.609, 4.027, 19.234], [8.943, 5.71, 22.861], [3.694, 2.853, 20.85], [0.717, 9.522, 18.395], [3.692, 5.379, 21.047], [5.158, 0.118, 17.619], [9.427, 3.253, 14.288], [5.249, 1.505, 19.054], [7.178, 1.077, 14.829], [8.928, 2.9, 22.815], [7.182, 2.85, 20.854], [1.938, 9.521, 21.324], [8.761, 4.058, 19.143], [0.187, 5.378, 21.046], [6.5, 6.276, 15.085], [4.208, 2.292, 16.829], [0.07, 2.989, 18.752], [9.115, 1.546, 19.085], [0.752, 1.614, 17.46], [8.762, 9.217, 18.896], [1.806, 9.298, 16.622], [7.193, 0.848, 17.505], [0.184, 8.103, 20.846], [7.193, 6.857, 22.438], [0.34, 2.354, 15.443], [7.194, 8.101, 20.849], [4.799, 0.139, 15.484], [7.665, 2.907, 12.201], [1.734, 5.486, 17.101], [6.876, 9.007, 16.458], [5.416, 4.715, 14.747], [7.578, 1.8, 16.243], [2.435, 8.563, 14.84], [7.165, 10.235, 12.769], [10.447, 1.055, 13.805], [8.461, 1.557, 13.373], [10.394, 4.362, 17.132], [7.312, 6.964, 12.356], [0.716, 10.449, 14.498], [9.119, 4.729, 13.953], [6.773, 5.498, 12.31], [1.811, 3.708, 15.566], [2.978, 4.461, 12.933], [4.936, 7.763, 14.951], [3.85, 3.851, 15.562], [3.439, 9.467, 11.47]]}, "structure_after_r2SCAN": {"cell_angstrom": [10.5, 10.5, 28.0], "elements": "O O O O O O Si Si Si O O O Si O Si Si Si Si O O O O O Si O O O Si O O Si O O O Si O O O Si O O Si O O O O O Si Si O Si O O O O O Si O O Si O Si O Si Si Si O O Si O O O O Hf Hf O Hf Hf O O Hf O O O Hf O O O O O O O Hf O Hf O O O O O Hf Hf O O O Hf Hf Hf O Hf O Hf O O O Hf O Hf O O O O O Hf O O O O O Hf O O Hf O Hf O O O Hf O O Hf Hf O O O Zr O O Be O O O Zr O Be Be Be O O O O Zr Zr", "tags": "11001100000011010001100001110101101101101100000100001011100001010101011112222112122221212122212121222122211211112112121221211112221211111111221211111111111111111111", "positions_angstrom": [[1.12, 6.068, 11.731], [-0.277, 9.781, 15.187], [2.245, 6.961, 5.924], [9.739, 0.756, 5.137], [0.054, 1.275, 10.585], [6.647, 10.24, 10.297], [4.377, 3.445, 6.705], [8.325, 4.834, 6.485], [2.793, 5.748, 6.852], [3.972, 4.904, 6.073], [1.731, 2.239, 8.775], [9.006, 8.667, 5.465], [3.361, 0.308, 14.076], [3.789, 9.946, 12.752], [6.05, 4.673, 8.713], [7.5, 9.266, 11.27], [5.438, 9.182, 6.541], [8.047, 7.608, 6.262], [8.058, 1.578, 6.908], [2.429, 2.014, 11.263], [3.867, 7.897, 10.375], [2.16, 9.079, 7.674], [0.265, 2.458, 6.714], [9.608, 6.411, 8.496], [4.755, 3.789, 8.265], [6.795, 3.972, 9.961], [3.405, 6.661, 12.89], [0.023, 10.235, 11.029], [3.973, 8.956, 5.866], [9.329, 5.046, 12.48], [6.451, 1.424, 6.785], [9.084, 9.561, 10.926], [3.374, 5.377, 10.561], [10.213, 9.863, 7.344], [10.31, 5.198, 11.262], [0.486, 3.834, 10.608], [1.187, 9.284, 5.267], [5.584, 6.118, 9.273], [3.485, 2.78, 12.235], [9.506, 5.06, 7.598], [9.572, 5.993, 10.042], [2.632, 5.577, 11.985], [5.422, 9.258, 8.184], [1.712, 4.614, 7.324], [3.032, 2.526, 6.591], [6.487, 8.022, 6.135], [5.645, 2.652, 6.073], [4.055, 6.501, 9.594], [9.346, 2.083, 6.048], [3.34, 6.514, 8.164], [2.411, 8.58, 6.138], [6.914, 4.845, 7.332], [7.218, 7.741, 11.046], [8.411, 7.38, 7.871], [1.04, 9.695, 12.187], [0.927, 9.524, 9.791], [1.155, 2.411, 10.288], [0.404, 7.352, 8.267], [8.251, 6.157, 5.548], [1.647, 2.975, 7.346], [6.047, 0.08, 5.982], [3.162, 7.011, 14.489], [5.942, 1.275, 8.318], [6.366, 3.842, 11.536], [10.173, 9.781, 5.723], [5.492, 10.507, 9.218], [8.738, 3.546, 5.564], [4.043, 0.218, 9.939], [0.667, 8.96, 8.288], [4.868, 3.15, 11.554], [6.666, 7.478, 13.523], [3.652, 1.907, 13.629], [2.521, 5.694, 15.188], [1.292, 3.887, 20.972], [8.289, 3.881, 20.978], [-0.46, -0.254, 20.681], [-0.455, 6.47, 22.074], [6.658, 7.713, 17.963], [6.27, 6.028, 16.723], [6.543, 4.996, 20.694], [8.775, -0.229, 17.16], [6.543, -0.253, 20.688], [4.794, 5.327, 22.505], [-0.476, 2.467, 20.49], [3.041, 1.218, 22.074], [7.972, 5.127, 14.917], [1.29, 0.078, 22.491], [1.8, 0.398, 14.499], [4.789, 2.515, 22.458], [2.547, 9.677, 17.314], [1.3, 7.77, 22.437], [3.059, 7.72, 20.485], [-0.464, 1.219, 22.073], [8.303, 6.318, 18.143], [3.05, 6.472, 22.073], [3.111, 4.374, 17.156], [8.296, 7.768, 22.451], [6.8, 2.959, 16.635], [1.296, 5.331, 22.497], [1.284, 2.517, 22.44], [4.796, 9.132, 20.969], [-0.484, 7.247, 18.428], [8.292, 0.072, 22.498], [3.045, -0.253, 20.679], [4.8, 7.769, 22.448], [6.483, 2.076, 18.477], [7.839, 4.665, 16.942], [4.795, 3.882, 20.981], [5.079, 8.801, 18.478], [3.305, 2.755, 18.382], [1.307, 3.285, 18.772], [6.115, 9.222, 14.464], [4.787, 0.072, 22.496], [8.461, 1.113, 15.58], [0.99, 5.967, 18.66], [6.539, 1.218, 22.08], [0.349, 6.987, 16.475], [8.291, 9.132, 20.971], [5.005, 3.647, 18.876], [8.298, 5.325, 22.502], [3.049, 2.468, 20.492], [-0.082, 9.14, 17.85], [3.047, 4.994, 20.689], [4.36, -0.166, 17.342], [9.235, 3.003, 14.189], [4.605, 1.132, 18.82], [6.364, 0.869, 14.489], [8.283, 2.516, 22.456], [6.537, 2.465, 20.495], [1.294, 9.136, 20.965], [8.115, 3.652, 18.825], [-0.458, 4.993, 20.688], [6.105, 5.89, 14.651], [3.654, 1.908, 16.55], [-0.581, 2.604, 18.396], [8.424, 1.143, 18.58], [0.003, 1.232, 17.08], [8.126, 8.878, 18.693], [1.146, 8.886, 16.183], [6.437, 0.508, 17.108], [-0.461, 7.718, 20.488], [6.548, 6.472, 22.08], [0.009, 1.765, 15.079], [6.549, 7.717, 20.49], [4.317, -0.368, 15.197], [7.326, 2.77, 12.227], [1.206, 5.117, 16.867], [7.104, 8.739, 16.158], [4.959, 4.349, 14.488], [6.87, 1.452, 15.897], [2.137, 8.223, 14.588], [7.291, 9.884, 12.794], [9.978, 0.763, 13.233], [8.016, 1.389, 13.441], [9.837, 4.105, 16.95], [6.843, 6.79, 12.128], [0.513, 10.172, 13.691], [8.882, 4.434, 13.799], [6.396, 5.294, 12.279], [1.325, 3.277, 15.348], [2.708, 4.121, 12.747], [4.655, 7.455, 14.996], [3.358, 3.549, 15.3], [2.937, 9.53, 10.999]]}, "run_times": ["melt and quench of 2 cells with the learned potential PET-MAD, 64 runs (164 atoms): 2,131 to 5,766 s each on 4 vCPUs (AMD EPYC, Intel Xeon).", "r²SCAN relaxation, 128 runs (164 atoms): 101 to 643 s each on 16 vCPUs (AMD EPYC, Intel Xeon).", "HSE06 single point, 4 runs (164 atoms): 531 to 794 s each on 16 vCPUs (AMD EPYC, Intel Xeon)."]}